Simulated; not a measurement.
{"formula": "Sc3CrS6", "space_group": "R-3", "property": "orbital make-up of the electronic states", "method": {"name": "r²SCAN, with Löwdin's projections of the states", "program": "our DFT code", "known_error": "In our tests on 61 crystals, our DFT code and VASP agreed within 0.05 eV on a centre and 1 point on a share nine times in ten, but another choice of orbitals often changes a share by 10 to 60% of itself, and typically moves a centre by 0.1 eV, or by 0.3 for an early metal's d and 0.7 for a metal's p."}, "notes": ["Our DFT code projects the states on free atoms' orbitals, made orthogonal by Löwdin's method, and our own script averages over energy, so counts and shares are approximate.", "A shell's centre is the mean energy of the middle 80% of its filled states, over all its element's atoms, and its marks are the means around their 10% and 90% points. Its count includes its share of the bonds, so a formally empty shell has one too.", "Energies are from the valence-band top, and states are counted down to −17 eV. A shell may have gaps between its marks, so its centre is a mean and needn't be a level. Weight in a distant band can pull a mark far out, and the centre too.", "The shares of the highest filled and the lowest empty state are means over any states that are degenerate with them. Those within 0.3 eV can differ, since a flatter band nearby can outweigh that state.", "The rest of the states lies in shells that aren't named, such as most elements' outer s, or in no orbital, as between the atoms. Most metals' empty p shells aren't projected on, so their neighbours' counts and shares take in part of that weight.", "The d shell of Sc is wide enough to take in part of the neighbours' states, so its weight in the filled states can be too high.", "The remaining notes are on the crystal's structure and ground state.", "r²SCAN can choose the wrong magnetic order, or give one to a crystal that really has none."], "caution": "The crystal's structure or ground state is in some doubt; see the notes after the results.", "structure": {"cell": {"a": 6.378, "c": 17.191}, "sites": [["Sc", "3a", 0, 0, 0], ["Sc", "6c", 0, 0, 0.3163], ["Cr", "3b", 0, 0, 0.5], ["S", "18f", 0.0149, 0.3151, 0.5835]], "relaxed_in": "r²SCAN", "starting_structure": "a calculated one from the Alexandria database"}, "values": {"filled_shells": {"Sc 3d": {"electrons_per_atom": 1.6, "centre_eV": null, "lower_mark_eV": null, "upper_mark_eV": -1.2}, "Cr 3d": {"electrons_per_atom": 4.7, "centre_eV": -2.37, "lower_mark_eV": -4.8, "upper_mark_eV": -0.8}, "S 3p": {"electrons_per_atom": 4.8, "centre_eV": -2.43, "lower_mark_eV": -4.2, "upper_mark_eV": -0.8}}, "shares_within_0.3_eV_of_the_valence_band_top_percent": {"S 3p": 81, "Cr 3d": 13, "Sc 3d": 4, "the rest": 2}, "shares_within_0.3_eV_of_the_conduction_band_bottom_percent": {"Cr 3d": 40, "Sc 3d": 34, "S 3p": 17, "the rest": 8}, "shares_of_the_highest_filled_state_percent": {"S 3p": 96, "Sc 3d": 2, "the rest": 2}, "shares_of_the_lowest_empty_state_percent": {"Cr 3d": 40, "Sc 3d": 39, "S 3p": 13, "the rest": 8}, "other_spins_edge_below_the_valence_band_top_eV": 0.02, "other_spins_edge_above_the_conduction_band_bottom_eV": 0.39, "top_and_bottom_have_opposite_spins": false}, "ground_state": {"method": "r²SCAN", "program": "our DFT code", "energy_above_hull_meV_per_atom": 54, "magnetic_order": "ferromagnetic"}, "notes_on_the_results": {"notes": ["Part of Sc 3d lies far down, among the s bands, which pull its lower mark down to −9.5 eV, and can pull its centre too, which comes out at −2.89 eV, so neither is given as a value.", "The remaining notes are on the crystal's structure and ground state.", "Without a U, the gap in r²SCAN of a compound with moments on an open d shell can be several times too narrow."]}, "run_times": {"this_property": ["Our DFT code, r²SCAN single point with density of states (10 atoms, 5×5×5 k-mesh, 11×11×11 k-mesh for the density of states, spin-polarised): 41 s on 16 vCPUs (AMD EPYC)."]}}